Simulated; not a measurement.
{"series": "Capture at the levels of Cd_Ga–Fe_Ga in wurtzite GaN", "what_changes": "the charge", "about": "These values are gathered from the members' own records, and the series may have further members that aren't given here. A pair of members is compared in the methods that have both. The methods disagree on it if two put it in opposite orders, each by more than any stated margin, and it's otherwise too close to tell if one is within that margin. Signs are counted likewise. A percentage is null where the mean size is within the margin. Agreement between methods doesn't show that they're right.", "quantities": [{"quantity": "the level above the valence band, in eV", "methods_and_checks": ["DFT, in supercells of 120 to 224 sites, with the screened hybrid HSE06, r²SCAN with 1/ε∞ of exact exchange (DD-r²SCAN), the middle-range hybrid HISS and plain r²SCAN. Each has its own band edges and its own curves, along the line between the two charges' minima. A small v is a vacancy. HSE06's levels passed their lab check, missing 55 measured ones, mostly in Si, Ge and GaN, by 0.13 eV on average (10% of the gap), while HISS's and r²SCAN's failed it. HSE06's differences within a host missed by 0.14 eV, nearly their own mean size, its only three in oxides were about 0.4 eV too shallow, and no gate oxide or silicon nitride was checked."], "members": [{"member": "(+1/0)", "note": "Its own record has further notes.", "HSE06": 0.07, "DD-r²SCAN": 0.3, "r²SCAN": 0.02}, {"member": "(0/-1)", "HSE06": 0.73, "DD-r²SCAN": 0.91, "HISS": 0.86, "r²SCAN": 0.69}]}, {"quantity": "the mean of the two charges' relaxation energies, in eV", "methods_and_checks": ["DFT, in supercells of 120 to 224 sites, with the screened hybrid HSE06, r²SCAN with 1/ε∞ of exact exchange (DD-r²SCAN), the middle-range hybrid HISS and plain r²SCAN. Each has its own band edges and its own curves, along the line between the two charges' minima. A small v is a vacancy. These missed their lab check: 20 in HSE06, mostly in GaN, were too large by 0.17 eV on average (53% of their mean), as an offset and not a factor, though changes within a host were good to 28%."], "members": [{"member": "(+1/0)", "note": "Its own record has further notes. HSE06's, DD-r²SCAN's and r²SCAN's rest on an extended curve.", "HSE06": 0.34, "DD-r²SCAN": 0.41, "HISS": 0.56, "r²SCAN": 0.28}, {"member": "(0/-1)", "HSE06": 0.39, "DD-r²SCAN": 0.38, "HISS": 0.47, "r²SCAN": 0.39}], "agreement": {"margin": 0.03, "all methods": {"on_each_member's_sign": {"agree": 2, "disagree": 0}, "on_each_pair's_order": {"agree": 0}}, "DD-r²SCAN against HSE06": {"on_each_member's_sign": {"agree": 2, "disagree": 0}, "on_each_pair's_order": {"agree": 0, "disagree": 0}, "mean_difference": 0.03, "mean_absolute_difference_as_percent_of_the_mean_size": 11.0, "mean_absolute_difference_in_changes_between_members_as_percent_of_their_mean_size": 160.0}, "HISS against HSE06": {"on_each_member's_sign": {"agree": 2, "disagree": 0}, "on_each_pair's_order": {"agree": 0}, "mean_difference": 0.15, "mean_absolute_difference_as_percent_of_the_mean_size": 41.1, "mean_absolute_difference_in_changes_between_members_as_percent_of_their_mean_size": 280.0}, "r²SCAN against HSE06": {"on_each_member's_sign": {"agree": 2, "disagree": 0}, "on_each_pair's_order": {"disagree": 0}, "mean_difference": -0.03, "mean_absolute_difference_as_percent_of_the_mean_size": 8.2, "mean_absolute_difference_in_changes_between_members_as_percent_of_their_mean_size": 120.0}}}, {"quantity": "the classical barrier to capturing a hole, in eV, where the level is in the gap and the curves give one under 2.5", "methods_and_checks": ["DFT, in supercells of 120 to 224 sites, with the screened hybrid HSE06, r²SCAN with 1/ε∞ of exact exchange (DD-r²SCAN), the middle-range hybrid HISS and plain r²SCAN. Each has its own band edges and its own curves, along the line between the two charges' minima. A small v is a vacancy. These missed their lab check: half of 16 in HSE06 were 0.12 to 2.3 eV where the measured activation energy is under 0.09, so a high one doesn't show that the real capture is slow."], "members": [{"member": "(+1/0)", "note": "Its own record has further notes. DD-r²SCAN's rests on an extended curve.", "HSE06": 0.05, "DD-r²SCAN": 0.0, "HISS": 0.03, "r²SCAN": 0.05}, {"member": "(0/-1)", "note": "HSE06's, DD-r²SCAN's, HISS's and r²SCAN's rest on an extended curve."}]}]}